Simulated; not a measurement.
{"formula": "Mg8Rh2Cu", "space_group": "C2/m", "property": "plasma frequency and Fermi velocity", "method": {"name": "r²SCAN", "program": "The DFT code and BoltzTraP2 26.3.1", "known_error": "In our tests on 28 metals, its plasma frequencies missed the measured ones by 13% in the median and were mostly too high, most of all in the magnets Fe and FeSn, at 1.7 and 2.6 times the measured."}, "notes": ["BoltzTraP2 interpolated the bands from 7166 irreducible k-points. The sums over the Fermi surface are at 300 K, without spin–orbit coupling. The plasma frequency is Drude's, unscreened. All electrons are taken to have one mean free path λ, which isn't calculated. Correlations that make electrons heavier are left out."], "values": {"plasma_frequency_eV": 5.02, "rms_fermi_velocity_1e5_m_per_s": 7.22, "resistivity_times_mean_free_path_1e-16_ohm_m2": 14.8, "lowest_plasma_frequency_eV": 4.87, "highest_plasma_frequency_eV": 5.19, "resistivity_times_mean_free_path_along_best_axis_1e-16_ohm_m2": 14.0, "resistivity_times_mean_free_path_along_worst_axis_1e-16_ohm_m2": 16.2}, "structure": {"cell": {"a": 14.217, "b": 4.447, "c": 6.724, "beta": 113.25}, "sites": [["Mg", "4i", 0.117, 0, 0.4493], ["Mg", "4i", 0.1741, 0, 0.9204], ["Mg", "4i", 0.3375, 0, 0.7753], ["Mg", "4i", 0.4642, 0, 0.2642], ["Rh", "4i", 0.2923, 0, 0.3469], ["Cu", "2a", 0, 0, 0]], "relaxed_in": "r²SCAN", "starting_structure": "a calculated one from the Alexandria database"}, "ground_state": {"method": "r²SCAN", "program": "dft", "energy_above_hull_meV_per_atom": 52, "magnetic_order": "none"}, "notes_on_the_results": {"notes": ["The plasma frequency is 5.19 eV along b, 4.98 at 8° from the normal to the bc plane and 4.87 at 8° from c, with a root mean square of 5.02. On their own k-mesh, these sums have 0.33 states per eV and atom at the Fermi level.", "The resistivity times λ is 14.0 × 10⁻¹⁶ Ω m² along b, 14.3 at 9° from a and 16.2 at 9° from the normal to the ab plane, with a harmonic mean of 14.8."]}, "run_times": {"this_property": ["r²SCAN single point with band energies, 14 runs (11 atoms, 243 k-points): from 11 s (bands at 320 k-points) to 44 s (bands at 1,433 k-points) on 16 vCPUs, summing to 5.0 min.", "BoltzTraP2, band interpolation and Boltzmann transport, 4 runs (11 atoms): from 7 s (6 bands, 121 irreducible k-points) to 27 s (7 bands, 2,342 irreducible k-points) on 4 vCPUs (Intel Xeon), summing to 51 s.", "BoltzTraP2, band interpolation and Boltzmann transport (11 atoms, 7 bands, 7,166 irreducible k-points): 2.9 min on 32 vCPUs (AMD EPYC).", "Together these used 2.9 vCPU-hours."]}}